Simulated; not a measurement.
{"formula": "Ag7VF12", "space_group": "R-3", "property": "lattice thermal conductivity", "of": {"temperature_K": 300}, "method": {"name": "harmonic phonons by finite displacements in r²SCAN", "program": "The DFT code for the forces and phonopy 4.13 for the interpolation, with our own scripts for the force constants and sums"}, "notes": ["Wavevectors q are in the reciprocal axes of the conventional cell.", "The remaining notes are on the crystal's structure and ground state.", "r²SCAN can choose the wrong magnetic order, or give one to a crystal that really has none."], "caution": "Some of these results are doubtful; see the notes after them.", "values": {"conductivity_W_per_m_K": null}, "structure": {"cell": {"a": 10.376, "c": 9.678}, "sites": [["Ag", "3a", 0, 0, 0], ["Ag", "18f", 0.0684, 0.4419, 0.8198], ["V", "3b", 0, 0, 0.5], ["F", "18f", -0.0506, 0.8368, 0.6052], ["F", "18f", 0.1261, 0.6774, 0.7755]], "relaxed_in": "r²SCAN", "starting_structure": "a calculated one from the Alexandria database"}, "ground_state": {"method": "r²SCAN", "program": "dft", "energy_above_hull_meV_per_atom": 31, "magnetic_order": "ferrimagnetic", "kind_of_order_is_decided_in_this_method": false}, "notes_on_the_results": {"notes": ["No conductivity was calculated, since the Boltzmann equation needs every phonon to be real.", "Harmonic force constants are symmetric, but those from this crystal's frozen waves depart from that by up to 1.2 eV/Å², where under 0.01 is usual. So the waves' forces are unsound, perhaps because the electrons didn't keep one state as the atoms moved, and they don't show whether the crystal would distort. None of the spectrum's numbers counts as a value.", "With so small a gap the electrons are smeared by 0.15 eV, as a metal's are, which can put some of them across it.", "There are imaginary modes at 4 of the 4 wavevectors that were calculated. The lowest calculated mode is 429i cm⁻¹ at q = (1/2, 0, 1/2). It has 98% of its kinetic energy on F, and moves the atoms mostly perpendicular to c. F moves furthest.", "In a magnet with a gap, an imaginary mode of over half the spectrum's highest frequency may mean that the electrons' calculated state is itself unstable, or nearly so, to another order of charges or orbitals. Its size may then be far off, and it needn't show that the real crystal distorts.", "The remaining notes are on the crystal's structure and ground state.", "The crystal's relaxation moved far from the starting structure.", "The magnetic order is undecided, since the lowest states are too close to rank with confidence.", "In r²SCAN, a gap as narrow as this crystal's is often half the real one, or less."], "on_the_method": {"known_error": "This calculation's forces are unsound, so the errors that the method had in our tests don't apply to it."}}, "run_times": {"this_property": ["r²SCAN single point, 97 runs (spin-polarised): from 34 s (20 atoms, 160 k-points) to 25 min (40 atoms, 80 k-points) on 16 vCPUs, summing to 18 h.", "phonopy, phonon spectrum and thermal properties from given force constants (20 atoms): 2 s on 4 vCPUs (AMD EPYC).", "phonopy, phonon density of states from given force constants (20 atoms): 2 s on 4 vCPUs (AMD EPYC).", "Together these used 287 vCPU-hours."]}}